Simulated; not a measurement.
{"formula": "LaMg5", "space_group": "P6/mmm", "property": "Bader charges", "method": {"name": "r²SCAN, with Bader's analysis of the density", "program": "our DFT code", "known_error": "In our tests on over 100 crystals, our DFT code's and VASP's mean charges of an element differed by 0.01 e in the median, and by about 0.3 e at most, in perchlorates, where our DFT code's match a calculation with all the electrons."}, "notes": ["A Bader charge is not an oxidation state: in a salt it's usually smaller, and in an alloy it also counts how the atoms share the space.", "Our own script averages the atoms' charges, and gives any maximum of the density on a bond between two like atoms of a non-metal or metalloid to those atoms.", "Electrons between the atoms, as in an electride, count as an atom's unless the density has a maximum there."], "caution": "Some of these results are doubtful; see the notes after them.", "values": {"mean_charges_e": {"La": 1.09, "Mg": null}, "mean_basin_volumes_Å3": {"La": 31.6, "Mg": 17.4}, "electrons_outside_the_atoms_per_formula_unit": null}, "structure": {"cell": {"a": 6.057, "c": 4.962}, "sites": [["La", "1a", 0, 0, 0], ["Mg", "2c", "1/3", "2/3", 0], ["Mg", "3g", 0.5, 0, 0.5]], "relaxed_in": "r²SCAN", "starting_structure": "a calculated one from the Alexandria database"}, "ground_state": {"method": "r²SCAN", "program": "our DFT code", "energy_above_hull_meV_per_atom": 35, "magnetic_order": "none"}, "notes_on_the_results": {"notes": ["The density has maxima away from the nuclei, whose 3.87 electrons per formula unit belong to no atom.", "Some are so faint that a small change of the density could remove them. Mg has +0.56 e with them and about −0.22 without, so its charge is not settled.", "The basins leave out 25% of the cell, where the density is under 0.001 electrons per bohr³ or belongs to no atom."]}, "run_times": {"this_property": ["Our DFT code, r²SCAN single point with Bader charges (6 atoms, 640 k-points): 28 s on 4 vCPUs (AMD EPYC)."]}}